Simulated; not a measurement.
{"formula": "Ba4Bi2O", "space_group": "I4mm", "property": "point defect", "of": {"defect": "O on Bi's site", "site": ["Bi", "2a", 0, 0, 0.5276]}, "method": {"name": "r²SCAN+rVV10 supercell at one k-point, searched from several starting structures in PBEsol, relaxed in VASP, given its energies by single points in our DFT code, corrected for its size, and set against HSE06's band edges", "program": "VASP 6.6.1 for the supercells' structures, with our DFT code for their energies, our DFT code for the band edges and the permittivity, and pydefect 0.10.1 for the correction", "known_error": "This sort of defect wasn't checked systematically, but donors' levels deeper than 0.1 eV were 0.4 eV from measured ones on average, and anion vacancies' 0.6 eV; formation energies were 0.5 eV off for Schottky and Frenkel pairs, nearly all in halides, and a like calculation of neutral oxygen vacancies was 0.8 eV off. All those tests but the oxygen vacancies' had VASP's energies for the supercells, and not our DFT code's. The cells weren't relaxed again in our DFT code, which would usually change the energies only slightly."}, "notes": ["Charges from +1 to −1 were calculated, in a supercell of 56 atoms whose images lie 10.5 Å apart. There, at one mean-value k-point, away from Γ, VASP relaxed 14 defect structures with PBEsol, and then, with r²SCAN+rVV10, the best at each charge that the defect held. A relaxation stops, often at its first step in the second functional, once it is predicted to gain under 4 meV more in the first or 8 meV in the second, and that gain is counted. One that runs out of steps may have up to 50 meV left. The size correction (after Kumagai and Oba) uses a static permittivity of 19 to 24 by axis. Of two sites it is on the one that is lowest at a charge of +1, by 0.40 eV in PBEsol. Its other charges were started only there, and on another site its levels may differ.", "O₂ is taken as no richer than at 1000 K and 1 bar, and all else is at 0 K.", "Only the nearest neighbours are listed, so longer bonds may be left out.", "The remaining notes are on the crystal's structure and ground state.", "The ground state's two gaps alone don't show whether spin–orbit coupling has inverted the bands.", "Without spin–orbit coupling, the gap in r²SCAN+rVV10 of a compound of Pb, Bi or Po can be far wider than the real one, as it is in PbTe and Bi₂Te₃.", "With spin–orbit coupling a gap in r²SCAN+rVV10 is usually too narrow, unless the bands are inverted, so it needn't be nearer the real one than the gap without."], "values": {"host_band_gap_eV": 1.07, "stable_charges": [1, 0], "transition_levels": [{"charges": "+1/0", "above_valence_band_eV": 1.02, "below_conduction_band_eV": 0.05}], "formation_energy_with_fermi_level_at_valence_band_top_eV": {"+1": 0.51, "0": 1.53, "-1": 2.99}, "formation_energy_with_fermi_level_in_mid_gap_eV": 1.04, "growth_for_these_energies": {"favours_the_defect": "most", "chemical_potentials_from_elements_at_0_K_eV": {"O": -5.66, "Bi": -3.22}, "in_equilibrium_with": ["elemental Ba", "solid BaO from the Materials Project"]}, "opposite_growth": {"chemical_potentials_from_elements_at_0_K_eV": {"O": -4.89, "Bi": -1.1}, "in_equilibrium_with": ["solid Ba₄Bi₃ (structure by analogy)"], "adds_to_formation_energy_eV": 1.34}, "unpaired_electrons": {"+1": 0, "0": 1}}, "structure": {"cell": {"a": 5.26, "c": 18.766}, "sites": [["Ba", "2a", 0, 0, 0], ["Ba", "2a", 0, 0, 0.3436], ["Ba", "4b", 0, 0.5, 0.1632], ["Bi", "2a", 0, 0, 0.5276], ["Bi", "2a", 0, 0, 0.8023], ["O", "2a", 0, 0, 0.144]], "relaxed_in": "r²SCAN+rVV10", "starting_structure": "a calculated one from the Materials Project"}, "ground_state": {"method": "r²SCAN+rVV10", "program": "our DFT code", "energy_above_hull_meV_per_atom": 0, "magnetic_order": "none"}, "notes_on_the_results": {"notes": ["Aligned by the mean electrostatic potential, HSE06's valence-band top lies 0.18 eV below r²SCAN+rVV10's, and its conduction-band bottom 0.12 eV above r²SCAN+rVV10's, whose gap is 0.78 eV with the supercell's settings. These values leave out spin–orbit coupling, which narrows the ground state's gap by 0.52 eV. Unless it is said below, a deep level stays put while those edges move, so its depth changes by that edge's shift.", "The formation energies and levels are from single points in our DFT code with r²SCAN+rVV10, at the same k-point, on the structures that VASP relaxed: the perfect cell's and the defect's at charges of +1, 0 and −1. The elements' energies are our DFT code's too, as the chemical potentials are. The structures, the spins and the orbitals that decide which states count are VASP's. So are r²SCAN's own gap and band edges above.", "No negative state was found to be stable in the gap (though the crossing (0/−1) lies only 0.39 eV inside the conduction band).", "At a charge of +1, it has 4 Ba at 2.63 Å, where Bi had 9 Ba at 3.45 to 3.76 Å (of which 5 Ba are now 4.46 to 5.36 Å away), and lies 1.5 Å off the site, and one O atom has moved 0.9 Å towards the defect's site. At a charge of 0, with one unpaired electron and 39% of the atoms' spin on one O and one Ba, it has 4 Ba at 2.57 Å, where Bi had 9 Ba at 3.45 to 3.76 Å (of which 5 Ba are now 4.53 to 5.57 Å away), and lies 1.9 Å off the site, and one O atom has moved 0.9 Å towards the defect's site.", "At a charge of −1 it or the atoms near it can rearrange, but the best such structure that was found misses being stable by 0.39 eV where it comes nearest: it has 4 Ba at 2.42 to 2.68 Å, where Bi had 9 Ba at 3.45 to 3.76 Å (of which 5 Ba are now 4.74 to 5.65 Å away), and lies 2.1 Å off the site, and 2 Ba atoms have moved 0.8 to 0.9 Å towards the defect's site."]}, "run_times": {"this_property": ["Our DFT code, r²SCAN single point, 2 runs (7 atoms): 6 s (36 k-points) and 18 s (147 k-points) on 4 vCPUs (Intel Xeon).", "Our DFT code, r²SCAN single point with band energies, 2 runs (7 atoms, 100 k-points): 8 s (bands at 3 k-points) and 15 s (bands at 59 k-points) on 4 vCPUs.", "Our DFT code, HSE06 single point with band energies (7 atoms, 75 k-points, bands at 1 k-point): 65 s on 16 vCPUs (AMD EPYC).", "Our DFT code, r²SCAN single point with band energies (7 atoms, 64 k-points, bands at 4 k-points): 9 s on 4 vCPUs (AMD EPYC).", "Our DFT code, r²SCAN DFPT Γ-point phonons, permittivity and Born charges with their ground state (7 atoms, 100 k-points, 600-point k-mesh for the density and further k-points of its own for the field's response): 52 s on 16 vCPUs (AMD EPYC).", "pydefect, finite-size charge corrections, 15 runs: 2 to 3 s each on 4 vCPUs, summing to 35 s.", "Our DFT code, r²SCAN+rVV10 single point, 4 runs (56 atoms, 1 k-point): from 46 s to 87 s (spin-polarised) on 4 vCPUs (Intel Xeon), summing to 4.1 min.", "Our DFT code, r²SCAN+rVV10 single point with band energies (7 atoms, 64 k-points, bands at 4 k-points): 18 s on 4 vCPUs (Intel Xeon).", "Its runs, timed or not, include those on the perfect crystal, and any on an element, but not those behind its hull of competing phases."]}}